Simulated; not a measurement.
{"material": "amorphous As₃₈Ge₂₉Se₃₃", "nominal_atomic_percent": {"As": 38.0, "Ge": 29.0, "Se": 33.0}, "how_its_cells_were_made": "A learned potential (a NEP) cooled 6 melts of about 100 atoms (starting temperature 1200 K) at 0.7 K/ps, under 0.3 GPa, and another, PET-MAD, annealed them. VASP, in r²SCAN+rVV10 without spin, then relaxed each glass's atoms and volume at 0 K. The melts were cooled under a load, which was chosen to bring six trial glasses near their measured densities. So fast a quench leaves more disorder than a real glass has, and the composition may really crystallise or unmix.", "cell": "Number 3 of 6. One cell's values scatter about the glass's.", "atoms_in_the_cell": {"As": 38, "Ge": 29, "Se": 33}, "structure": {"method": "A learned potential's quench, last relaxed in r²SCAN+rVV10 by our DFT code.", "cubic_cell_side_angstrom": 13.821, "positions_angstrom": {"As": [[1.61, 13.59, 11.04], [13.18, 6.26, 4.83], [1.56, 10.46, 4.71], [13.67, 8.8, 2.09], [5.55, 2.47, 6.97], [11.35, 12.22, 1.24], [7.4, 1.42, 5.76], [1.56, 0.0, 5.55], [4.8, 8.14, 11.73], [13.11, 0.44, 4.51], [1.02, 12.88, 7.79], [6.37, 1.45, 9.08], [4.99, 5.01, 9.27], [10.11, 11.41, 5.5], [0.66, 10.58, 13.02], [6.49, 12.88, 5.83], [9.96, 2.85, 3.4], [2.96, 11.86, 0.72], [13.07, 3.18, 6.68], [9.36, 1.62, 7.24], [3.13, 13.41, 9.07], [10.23, 5.17, 2.64], [8.42, 12.2, 7.19], [0.89, 11.26, 10.7], [2.65, 2.28, 13.75], [13.38, 6.98, 0.39], [13.19, 12.12, 3.01], [7.66, 9.66, 10.2], [8.29, 3.05, 8.94], [5.0, 3.04, 0.03], [13.22, 5.68, 7.24], [8.4, 8.42, 4.61], [2.56, 7.6, 10.89], [4.77, 2.83, 10.37], [13.65, 2.29, 2.91], [5.91, 8.08, 9.53], [6.3, 6.2, 11.02], [6.8, 4.54, 7.61]], "Ge": [[1.04, 13.14, 1.55], [1.06, 4.88, 10.01], [10.31, 10.03, 1.65], [8.21, 9.83, 7.84], [9.58, 4.15, 13.0], [2.94, 6.28, 1.75], [2.87, 2.11, 8.9], [7.82, 10.3, 2.06], [1.63, 10.57, 7.19], [8.79, 6.01, 4.49], [1.08, 7.98, 4.17], [4.59, 12.25, 2.64], [11.93, 10.55, 8.42], [7.0, 12.69, 13.37], [2.02, 1.46, 2.18], [3.93, 10.91, 10.12], [12.05, 10.92, 13.02], [5.84, 1.88, 2.09], [11.55, 4.14, 10.6], [1.7, 2.26, 6.67], [10.33, 0.6, 12.37], [12.22, 11.81, 10.66], [10.6, 3.29, 5.79], [3.22, 13.76, 12.98], [7.31, 12.36, 3.44], [1.34, 8.23, 12.96], [11.62, 1.28, 0.66], [0.36, 4.02, 4.6], [7.51, 2.88, 3.68]], "Se": [[11.87, 3.63, 13.32], [6.8, 8.33, 2.83], [6.31, 11.62, 10.11], [9.64, 5.66, 11.23], [9.73, 13.14, 3.91], [6.63, 4.97, 4.31], [7.58, 0.19, 1.55], [3.92, 10.62, 4.3], [3.0, 8.47, 0.86], [8.43, 5.12, 1.03], [6.32, 10.53, 0.17], [4.1, 0.86, 3.5], [3.79, 9.94, 7.88], [6.89, 8.35, 6.47], [13.69, 0.27, 13.47], [4.95, 5.26, 1.0], [10.66, 8.99, 13.34], [3.21, 6.89, 4.01], [0.89, 5.17, 1.27], [9.05, 12.34, 12.32], [0.76, 2.54, 10.15], [2.69, 3.71, 5.02], [11.48, 8.67, 3.24], [10.41, 8.87, 7.65], [12.98, 6.11, 10.64], [11.94, 12.36, 6.81], [1.75, 5.68, 7.85], [2.69, 5.32, 11.65], [9.9, 5.51, 6.5], [8.47, 2.15, 12.27], [5.49, 0.33, 12.28], [11.42, 0.2, 10.2], [13.81, 9.08, 8.09]]}}, "density": {"method": "The volume that VASP's r²SCAN+rVV10 gave after the learned potential's quench.", "known_error": "It was about 4% under the measured density in 32 chalcogenide glasses and films.", "g_per_cm3": 4.75}, "thermal_conductivity": {"method": "Calculated by the harmonic theory of Allen and Feldman, in r²SCAN+rVV10 without spin, by our plane-wave PAW DFT code. That relaxed the cell's atoms again at its volume, to 0.003 eV/Å, and found its force constants by perturbation theory, at 300 eV and Γ. They were interpolated to 4×4×4 wavevectors. The long-ranged forces of the Born charges are left out in this cell, where the filled and empty levels at that k-point, which may be a defect's, lie within 0.5 eV, and the levels there are smeared by 0.05 eV. A mode's diffusivity sums its couplings to the others by the heat flux, and we gave that sum's delta function a Gaussian's standard deviation of 0.44 meV, which is four spacings of the lower half of the modes. The modes have Bose–Einstein statistics, and the structure is frozen at every temperature. Anharmonicity, the long free paths of sound waves, any electrons' heat and a film's interfaces are left out.", "known_error": "It usually reads low, and it failed its check on changes. For about 35 chalcogenide glasses and films at room temperature, it gave a median of about 0.75 of the measured value, and 0.6 to 1.15 for eight in ten. Most bulk selenides read about 0.7, as did Ge₂Sb₂Te₅, the best-measured film, while one laboratory's films and two Te-rich glasses mostly read high. It followed the changes among bulk Ge–Ga–Se glasses, but among like tellurides it did worse than assuming none. Other temperatures are unchecked, and many such glasses soften or crystallise below 600 K.", "at_300_k_w_per_m_k": 0.179, "along_x_y_and_z_at_300_k_w_per_m_k": [0.184, 0.164, 0.189], "by_temperature_w_per_m_k": {"100 K": 0.159, "150 K": 0.17, "200 K": 0.175, "250 K": 0.178, "300 K": 0.179, "400 K": 0.181, "500 K": 0.181, "600 K": 0.182}}, "run_times": ["r²SCAN+rVV10 relaxation, perturbation theory and Allen–Feldman sums in our DFT code (100 atoms): 819 s on 16 vCPUs (AMD EPYC)."]}